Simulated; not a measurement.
{"formula": "Hf2Cr3Si", "space_group": "P6_3/mmc", "property": "electric field gradients and quadrupole couplings", "method": {"name": "r²SCAN", "program": "dft", "known_error": "In our tests on 74 crystals, none a known magnet or with a U, 83 quadrupole couplings lay typically 10% from the measured ones, but small ones can be far off, and in four salts with nearly degenerate d orbitals Fe's Mössbauer splittings were mostly 1.6 to 3 times too large."}, "notes": ["The gradients are for atoms at rest. Vzz is the tensor's principal value of largest size. A coupling is the size of eQVzz/h, for the isotope's tabulated quadrupole moment Q (Stone, IAEA, INDC(NDS)-0833, 2021).", "Spin–orbit coupling is left out, which can move the gradients at and beside Hf. In our tests it moved some heavy elements' by next to nothing, and Bi's in Bi₂Se₃ by over half.", "The remaining notes are on the crystal's structure and ground state.", "r²SCAN puts the magnetic metals Cr, Fe and Co too low in energy beside many of their compounds, so one that has been made can seem unstable, most of all where that element is among its competing phases.", "r²SCAN can give a metal moments that are too large, or that the real one lacks, and can choose the wrong order."], "caution": "Some of these results are doubtful; see the notes after them.", "structure": {"cell": {"a": 5.03, "c": 8.219}, "sites": [["Hf", "4f", "1/3", "2/3", 0.0646], ["Cr", "6h", 0.8265, 0.653, 0.25], ["Si", "2a", 0, 0, 0]], "relaxed_in": "r²SCAN", "starting_structure": "a calculated one from the Materials Project"}, "values": {"sites": {"Hf": {"Vzz_1e21_V_per_m2": -8.63, "asymmetry": 0.32, "isotope": "177Hf", "quadrupole_coupling_size_MHz": 703, "highest_NQR_line_MHz": 149}, "Cr": {"Vzz_1e21_V_per_m2": 4.68, "asymmetry": 0.69, "Vzz_axis": "along c", "isotope": "53Cr", "quadrupole_coupling_size_MHz": 17.0, "highest_NQR_line_MHz": 9.14}, "Si": {"Vzz_1e21_V_per_m2": -2.55, "asymmetry": 0.01}}}, "ground_state": {"method": "r²SCAN", "program": "dft", "energy_above_hull_meV_per_atom": 171, "magnetic_order": "antiferromagnetic"}, "notes_on_the_results": {"notes": ["By Löwdin's projections, Cr's d orbitals hold 5.14 electrons, and dxy + dx²−y² − (dxz + dyz)/2 − dz² is +0.11, with z along the axis of Vzz. These counts move charge from anions to cations, so they compare only between sites with like neighbours, and to about 0.03 electron. A positive imbalance makes Vzz more positive, but uneven p orbitals, which aren't counted, often outweigh it.", "At Hf and Si, a coarser mesh of k-points may change the gradient by up to a quarter, or by 0.04 × 10²¹ V/m² where it is small.", "The gradients are those of the magnetic state, whose order, uneven filling of the orbitals or slight distortion can give a site a gradient or an asymmetry that the structure's symmetry forbids. Where it makes a site's atoms differ, the largest is given. Vzz runs from +4.06 to +4.68 at Cr. An NQR line leaves out the hyperfine field of that order, which would split it.", "The remaining notes are on the crystal's structure and ground state.", "In its magnetic order, a distortion shifts atoms by up to 0.02 Å, which is averaged out in the structure that is given."]}, "run_times": {"this_property": ["r²SCAN single point with electric field gradients, 2 runs (12 atoms, spin-polarised): 3.4 min (500 k-points) and 4.9 min (1,024 k-points) on 16 vCPUs (Intel Xeon).", "r²SCAN single point (12 atoms, 500 k-points, spin-polarised): 2.3 min on 16 vCPUs (Intel Xeon).", "Together these used 2.8 vCPU-hours."]}}